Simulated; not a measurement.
{"formula": "Sr2CaAgN", "space_group": "P4/mmm", "property": "relaxed structure and formation energy", "method": {"name": "r²SCAN+rVV10", "program": "dft"}, "notes": ["A learned potential took the relaxation's first steps, and DFT finished it. No distortion of lower symmetry was looked for, except any that an order of spins or orbitals brings, so the crystal may be unstable against one.", "The hull is built from a list of measured and predicted phases of these elements, in the same method. Most of those were relaxed by a learned potential and then loosely by DFT, which in a few left the potential's cell as it was.", "In our tests the cohesive energies of 22 transition metals missed by 0.4 eV per atom on average, and a compound carries its elements' errors in proportion.", "The states at the Fermi level are averaged over about 0.1 eV.", "Our list of phases has no other structure of this formula, so none was compared."], "structure": {"cell": {"a": 5.227, "c": 4.808}, "sites": [["Sr", "2e", 0, 0.5, 0.5], ["Ca", "1a", 0, 0, 0], ["Ag", "1c", 0.5, 0.5, 0], ["N", "1b", 0, 0, 0.5]], "relaxed_in": "r²SCAN+rVV10", "before_relaxation": {"source": "a calculated one from the Alexandria database", "space_group": "P4/mmm", "cell": {"a": 5.288, "c": 4.865}, "sites": [["Sr", "2e", 0, 0.5, 0.5], ["Ca", "1a", 0, 0, 0], ["Ag", "1c", 0.5, 0.5, 0], ["N", "1b", 0, 0, 0.5]]}}, "values": {"formation_energy_eV_per_atom": -0.513, "energy_above_hull_meV_per_atom": 88, "cohesive_energy_eV_per_atom": 3.33, "band_gap_eV": 0.0, "states_at_fermi_level_per_eV_per_atom": 0.54, "unenhanced_sommerfeld_coefficient_mJ_per_K2_per_mol_of_atoms": 1.27, "density_g_per_cm3": 4.26, "volume_Å3_per_atom": 26.27, "magnetic_order": "none", "dimensions_of_bonding": 3, "is_polar": false, "nearest_neighbours_Å": {"Ca–N": 2.4, "Sr–N": 2.61, "Sr–Ag": 3.55}, "neighbours": {"Sr": "2 N at 2.61 Å (180° apart), 4 Ca at 3.55 Å and 4 Ag at 3.55 Å", "Ca": "2 N at 2.40 Å (180° apart), 8 Sr at 3.55 Å and 4 Ag at 3.70 Å", "Ag": "8 Sr at 3.55 Å and 4 Ca at 3.70 Å [cuboctahedron]", "N": "2 Ca at 2.40 Å and 4 Sr at 2.61 Å [NCa₂Sr₄ octahedron]"}, "shortest_distances_of_other_pairs_Å": {"Sr–Sr": 3.7}, "lowest_mixture_of_other_formulas": [{"formula": "SrAg", "space_group": "Pnma", "share_of_atoms": 0.4, "formation_energy_eV_per_atom": -0.262, "structure_is_from": "the Materials Project"}, {"formula": "Ca2N", "space_group": "R-3m", "share_of_atoms": 0.3, "formation_energy_eV_per_atom": -0.931, "structure_is_from": "the Materials Project"}, {"formula": "Sr2N", "space_group": "R-3m", "share_of_atoms": 0.3, "formation_energy_eV_per_atom": -0.724, "structure_is_from": "the Materials Project"}], "energy_above_that_mixture_meV_per_atom": 88}, "notes_on_the_results": {"notes": ["The formation energy is relative to fcc Sr (ferromagnetic in r²SCAN+rVV10, unlike the real metal; the moments lower that metal by about 8 meV per Sr atom), fcc Ca, fcc Ag and N₂ molecules.", "No moments survive from a start with parallel spins. The first, coarse run had moments, which died in the relaxation."], "on_the_method": {"known_error": "On compounds with a large volume per atom in our tests, it missed measured formation enthalpies by 0.06 eV per atom and volumes by 1.7% on average. Its competing phases and elements may have used any of our builds. Put on one zero, their energies agreed within 0.13 meV per atom in nine of ten, but about one magnetic run in fifty ended in another state."}}, "run_times": {"relaxation_and_ground_state": ["The learned potential PET-MAD, first guess at the structure, which DFT may not use (5 atoms): 14 s on 4 vCPUs (AMD EPYC).", "r²SCAN+rVV10 single point, 4 runs (5 atoms): from 6 s (250 k-points, light settings) to 13 s (72 k-points, spin-polarised) on 4 vCPUs (Intel Xeon), summing to 36 s.", "r²SCAN+rVV10 relaxation, 2 runs (5 atoms, 288 k-points, spin-polarised, 4 steps): 12 to 15 s each on 16 vCPUs (Intel Xeon).", "r²SCAN+rVV10 single point with band energies (5 atoms, 320 k-points, bands at 174 k-points): 12 s on 4 vCPUs (Intel Xeon).", "Together these used 11 vCPU-minutes."]}}